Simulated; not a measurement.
{"formula": "Mg2Pt9Ge", "space_group": "P4/mmm", "property": "plasma frequency and Fermi velocity", "method": {"name": "r²SCAN", "program": "The DFT code and BoltzTraP2 26.3.1", "known_error": "In our tests on 28 metals, its plasma frequencies missed the measured ones by 13% in the median and were mostly too high, most of all in the magnets Fe and FeSn, at 1.7 and 2.6 times the measured."}, "notes": ["BoltzTraP2 interpolated the bands from 300 irreducible k-points. The sums over the Fermi surface are at 300 K, without spin–orbit coupling. The plasma frequency is Drude's, unscreened. All electrons are taken to have one mean free path λ, which isn't calculated. Correlations that make electrons heavier are left out."], "values": {"plasma_frequency_eV": 4.29, "rms_fermi_velocity_1e5_m_per_s": 3.83, "resistivity_times_mean_free_path_1e-16_ohm_m2": 11.1, "lowest_plasma_frequency_eV": 3.6, "highest_plasma_frequency_eV": 4.6, "resistivity_times_mean_free_path_along_best_axis_1e-16_ohm_m2": 9.8, "resistivity_times_mean_free_path_along_worst_axis_1e-16_ohm_m2": 15.0}, "structure": {"cell": {"a": 3.919, "c": 11.831}, "sites": [["Mg", "2g", 0, 0, 0.3349], ["Pt", "1c", 0.5, 0.5, 0], ["Pt", "2e", 0, 0.5, 0.5], ["Pt", "2h", 0.5, 0.5, 0.3332], ["Pt", "4i", 0, 0.5, 0.1669], ["Ge", "1a", 0, 0, 0]], "relaxed_in": "r²SCAN", "starting_structure": "a calculated one from the Alexandria database"}, "ground_state": {"method": "r²SCAN", "program": "dft", "energy_above_hull_meV_per_atom": 27, "magnetic_order": "none"}, "notes_on_the_results": {"notes": ["The plasma frequency is 4.60 eV in the ab plane and 3.60 along c, with a root mean square of 4.29. On their own k-mesh, these sums have 0.73 states per eV and atom at the Fermi level.", "The resistivity times λ is 9.80 × 10⁻¹⁶ Ω m² in the ab plane and 15.0 along c, with a harmonic mean of 11.1."]}, "run_times": {"this_property": ["r²SCAN single point with band energies (12 atoms, 256 k-points, bands at 56 k-points): 22 s on 4 vCPUs (AMD EPYC).", "r²SCAN single point with band energies, 4 runs (12 atoms, 256 k-points): from 12 s (bands at 126 k-points) to 24 s (bands at 320 k-points) on 16 vCPUs (AMD EPYC), summing to 69 s.", "BoltzTraP2, band interpolation and Boltzmann transport, 3 runs (12 atoms): from 4 s (9 bands, 56 irreducible k-points) to 6 s (10 bands, 300 irreducible k-points) on 4 vCPUs (Intel Xeon), summing to 15 s.", "Together these used 21 vCPU-minutes."]}}